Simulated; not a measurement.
{"formula": "Zr2GaSb", "space_group": "P2_1/m", "property": "Mössbauer parameters", "of": {"nucleus": "121Sb"}, "method": {"name": "r²SCAN", "program": "dft", "known_error": "In our tests its isomer shifts missed 16 measured ones by 0.5 mm/s on average, and its quadrupole couplings missed 83 measured ones of various elements, three of them Sb's, by 10% in the median."}, "notes": ["The parameters are for atoms at rest. Velocities are for the γ ray of 37.13 keV. The coupling is eQVzz, for the ground level's tabulated quadrupole moment Q of −543 mb (Stone, IAEA, INDC(NDS)-0833, 2021).", "The isomer shift is against InSb, from the density at the nucleus by a straight line that is fitted to the measured shifts of 16 sites. In our tests that line put InSb itself at +0.47 mm/s, and not at zero. How well it ranks similar crystals hasn't been tested.", "Spin–orbit coupling is left out, which can move the gradients at and beside Sb. In our tests it moved some heavy elements' by next to nothing, and Bi's in Bi₂Se₃ by over half."], "structure": {"cell": {"a": 5.636, "b": 4.019, "c": 7.915, "beta": 110.94}, "sites": [["Zr", "2e", 0.1997, 0.25, 0.421], ["Zr", "2e", 0.7271, 0.25, 0.9369], ["Ga", "2e", 0.1025, 0.25, 0.7983], ["Sb", "2e", 0.6197, 0.25, 0.2917]], "relaxed_in": "r²SCAN", "starting_structure": "a calculated one from the Alexandria database"}, "values": {"sites": {"Sb": {"isomer_shift_mm_per_s": 2.07, "quadrupole_coupling_mm_per_s": 3.65, "Vzz_1e21_V_per_m2": -8.32, "asymmetry": 0.42, "Vzz_axis": "at 89° to its shortest bond (to Ga)"}}}, "ground_state": {"method": "r²SCAN", "program": "dft", "energy_above_hull_meV_per_atom": 103, "magnetic_order": "none"}, "notes_on_the_results": {"notes": ["By Löwdin's projections, Sb's valence shell holds 1.40 s and 3.52 p electrons, of which the p orbital along the axis of Vzz holds 1.24 electrons, and the two across it 1.14 each on average. These counts move charge from anions to cations, so they compare only between sites with like neighbours, and to about 0.03 electron. In our tests an imbalance of under 0.2 electron followed the gradient poorly. In a few test crystals an s electron was worth about −19 mm/s of shift, and a p electron +1."]}, "run_times": {"this_property": ["r²SCAN single point with electric field gradients, 2 runs (8 atoms): 26 s (1,080 k-points) and 43 s (2,376 k-points) on 16 vCPUs (Intel Xeon).", "r²SCAN single point (8 atoms, 560 k-points): 19 s on 16 vCPUs (Intel Xeon).", "Together these used 23 vCPU-minutes."]}}